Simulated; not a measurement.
{"material": "amorphous SiO₂/largely crystalline HfO₂ with an oxide layer of 75% Be and 25% Tb", "family": "dipole layers between amorphous silica and largely crystalline hafnia", "design": {"dopant": "Be", "codopant": "Tb", "share": 25}, "added_cations_1e14_per_cm2": {"Be": 5.44, "Tb": 1.81}, "method": "Learned potentials made this structure. NEP89 quenched the two films, and PET-MAD relaxed them, and then, with every mass set to 25 u, melted the middle of the stack at 5000 K, held it at 3200 K for 4.5 ps, cooled it to 1400 K in 9 ps and then to 100 K, and relaxed it. r²SCAN in our DFT code at 500 eV (PAW, Γ point, dipole correction) then relaxed it for up to 12 steps, towards 0.12 eV/Å. Atoms tagged 0 stayed where the potentials put them, and those tagged 2 moved as one body. The undoped stacks' and crystalline oxides' values were calculated beforehand in our DFT code, with the same PAW files. A threshold shift is the vacuum step of a blank, which is the same stack with a layer of HfO₂, less this stack's. The learned potential is poor for open 4f shells, so it melted Y in place of Tb, and only the DFT relaxation tells the two apart. There Tb is trivalent, with its 4f electrons held in the core, so their levels are left out of the gap.", "check_against_measurements": "This method missed its check: for six elements, differences between mean shifts were 0.32 V off, where 0.25 was allowed and predicting no change gives 0.44. That supports a large change's direction, and not its size. The other quantities are unchecked. No measured shift was compared for Be. No measured shift was compared for Tb.", "limits": "There is no silicon channel, gate metal or fixed charge, and the layer was put at the interface by hand. The potentials have no explicit long-range electrostatics. PET-MAD's energies favour large dipoles more than r²SCAN's do, so it probably exaggerates differences between layers. The slab's free faces can set its gap. The melt's height is fixed by an assumed volume for each oxide, which the added thickness mostly repeats.", "note": "This is one small glass. Its step scatters from glass to glass by 0.6 to 1.2 V, depending on the layer, so only the mean of many is a prediction. A state's shares are as our DFT code divides it among the atoms, and another division would give other shares.", "caution": "Some of these results are doubtful; see the notes after them.", "zero_of_the_shifts": "The blank only adds HfO₂ to HfO₂, which should shift nothing, yet its vacuum step lies 0.26 ± 0.05 V from that of the stack with no layer, for an unknown cause. So the zero of these shifts is unsure by about that much, and those from the blank were mostly more negative than the measured ones. This layer's mean shift is negative from the blank and positive from the stack with no layer, so the calculation doesn't show which way it moves a threshold.", "threshold_shift_of_all_cells_V": {"mean": -0.131, "standard_error": 0.073, "cells": 128, "mean_from_the_stack_with_no_layer": 0.133}, "r2SCAN": {"vacuum_step_hafnia_less_silica_eV": -1.166, "slab_gap_eV": 3.51, "highest_filled_state_shares": {"O": 0.92, "Si": 0.0, "Hf": 0.01, "Be": 0.04, "Tb": 0.02}, "lowest_empty_state_shares": {"O": 0.36, "Si": 0.0, "Hf": 0.62, "Be": 0.01, "Tb": 0.02}, "threshold_shift_V": 0.021, "largest_force_left_eV_per_angstrom": 0.072, "dopants": {"Be": {"effective_coordination_number": 3.01, "oxygen_bond_angstrom": 1.571, "share_of_its_oxygens_on_Si": 0.25, "share_of_its_oxygens_on_Hf": 0.75}, "Tb": {"effective_coordination_number": 5.77, "oxygen_bond_angstrom": 2.297, "share_of_its_oxygens_on_Si": 0.17, "share_of_its_oxygens_on_Hf": 0.75}}, "Si_O_Si_bridges": 43, "oxygens_on_one_Si": 10, "O_O_bonds": 0}, "structure_from_the_learned_potentials": {"cell_angstrom": [10.5, 10.5, 28.0], "elements": "O O O O O O O O O Si O O Si Si O Si Si Si O O O O O O O Si O O O O O Si O O O O O O O O O O Si Si Si O Si O O O Si O O O Si Si O O Si Si Si O Si O Si Si O O Si O Si Si O Hf O O Hf Hf Hf O O Hf Hf O O O O Hf O O O O Hf Hf Hf Hf Hf O O O O Hf Hf O O O Hf O Hf O O O Hf Hf O O Hf O O Hf O Hf O O O Hf Hf O O O O O O Hf O O O O O O O O O O O O Be Be O Be Be O Tb O O Be O Be O O Tb", "tags": "01101110110101000101001000100111001000011100110111111101000100000100111121112212122111121122111111222112222212221121222222121221111122122212111111111111111111111", "positions_angstrom": [[2.528, 2.356, 7.774], [2.192, 8.381, 10.861], [9.28, 0.493, 10.34], [9.384, 2.866, 5.501], [4.576, 2.013, 13.371], [0.817, 5.096, 11.714], [1.778, 3.451, 17.175], [5.701, 1.542, 8.159], [4.563, 2.063, 10.601], [2.356, 8.772, 9.304], [9.777, 0.232, 5.771], [9.237, 4.874, 12.774], [1.121, 2.605, 8.548], [0.162, 5.676, 13.125], [4.651, 5.591, 5.231], [5.046, 5.304, 8.386], [5.757, 1.38, 6.546], [10.42, 0.296, 9.184], [10.267, 6.33, 7.587], [8.421, 1.594, 12.654], [6.161, 8.542, 7.889], [0.676, 4.146, 8.391], [1.636, 0.869, 17.368], [8.3, 8.687, 6.219], [2.06, 7.514, 8.372], [2.782, 2.344, 6.155], [2.972, 0.378, 11.92], [6.246, 7.569, 5.446], [6.214, 5.723, 7.354], [6.572, 0.096, 14.788], [1.302, 9.93, 9.012], [9.81, 4.554, 11.233], [2.756, 3.814, 5.468], [6.211, 10.37, 6.072], [7.169, 2.114, 10.284], [10.495, 1.789, 7.707], [9.468, 9.701, 8.225], [2.093, 6.323, 6.062], [4.251, 1.66, 5.933], [3.916, 9.167, 9.072], [0.923, 1.652, 9.81], [5.987, 8.422, 10.549], [6.706, 8.83, 6.392], [8.045, 3.649, 6.088], [2.704, 9.186, 12.147], [5.59, 0.082, 11.898], [3.29, 5.213, 6.05], [6.14, 4.208, 15.074], [0.78, 1.618, 13.399], [4.763, 6.637, 9.242], [4.456, 1.225, 11.984], [5.565, 4.016, 9.225], [6.711, 8.476, 13.04], [9.523, 3.052, 10.816], [1.117, 7.121, 7.101], [8.559, 1.77, 11.081], [1.428, 1.684, 5.507], [7.371, 4.934, 5.259], [9.78, 4.975, 8.353], [2.3, 6.252, 15.263], [6.162, 5.963, 5.748], [6.855, 2.518, 6.111], [9.676, 9.382, 6.655], [8.59, 4.231, 7.528], [10.389, 1.69, 6.075], [5.228, 8.195, 9.149], [3.717, 4.89, 7.58], [0.492, 8.458, 6.409], [5.608, 8.978, 12.006], [9.351, 5.358, 9.878], [5.763, 2.425, 9.546], [7.353, 9.269, 14.294], [3.534, 9.161, 22.769], [3.517, 4.359, 17.443], [6.995, 2.949, 18.49], [2.141, 7.832, 14.944], [1.785, 2.76, 22.338], [1.786, 8.009, 22.336], [9.44, 1.41, 14.404], [7.037, 6.72, 22.705], [3.776, 0.196, 19.063], [3.534, 5.345, 21.238], [5.285, 8.008, 22.337], [7.773, 2.434, 15.292], [3.693, 5.517, 15.027], [6.912, 0.344, 19.123], [7.159, 5.631, 19.099], [0.039, 0.095, 21.238], [8.894, 9.701, 13.949], [3.159, 10.41, 15.202], [0.033, 3.911, 22.762], [5.284, 9.475, 20.949], [1.466, 2.148, 18.764], [5.168, 1.647, 18.676], [5.367, 7.091, 18.581], [1.856, 7.155, 18.665], [8.588, 1.595, 18.656], [10.101, 8.039, 16.396], [0.036, 6.721, 22.705], [3.536, 1.471, 22.711], [1.786, 4.224, 20.947], [6.779, 9.71, 17.037], [5.724, 2.056, 15.089], [8.788, 9.479, 20.945], [1.787, 1.498, 20.757], [8.788, 6.75, 20.75], [8.785, 2.758, 22.331], [0.036, 9.162, 22.762], [0.243, 9.836, 17.438], [7.032, 3.909, 22.758], [5.282, 1.496, 20.751], [7.036, 1.469, 22.702], [8.954, 7.059, 18.702], [0.051, 8.649, 14.54], [5.285, 6.747, 20.753], [8.736, 0.149, 17.232], [5.284, 2.759, 22.332], [8.785, 4.228, 20.943], [8.791, 1.499, 20.749], [0.035, 5.344, 21.236], [1.788, 6.746, 20.753], [7.036, 0.093, 21.236], [10.471, 0.499, 19.175], [3.535, 3.912, 22.764], [10.096, 2.954, 18.483], [7.034, 5.344, 21.236], [3.535, 0.094, 21.242], [0.046, 8.288, 18.924], [5.728, 0.97, 16.898], [4.998, 8.793, 17.435], [3.407, 5.575, 19.101], [3.584, 8.024, 19.203], [1.788, 9.473, 20.945], [8.787, 8.011, 22.333], [7.256, 8.105, 18.393], [3.535, 6.719, 22.708], [0.036, 1.47, 22.708], [5.283, 4.226, 20.942], [1.99, 6.005, 16.882], [7.036, 9.16, 22.762], [3.576, 2.909, 18.881], [4.162, 2.857, 16.183], [0.016, 5.704, 18.907], [2.219, 8.867, 17.349], [4.118, 8.54, 12.554], [7.315, 8.368, 15.63], [7.533, 3.938, 15.649], [1.51, 0.572, 12.704], [1.048, 5.389, 14.517], [7.364, 4.428, 18.122], [5.158, 5.277, 15.529], [10.374, 2.776, 15.48], [2.094, 1.725, 15.393], [10.318, 7.216, 13.198], [5.157, 5.704, 17.091], [3.656, 9.313, 18.252], [8.214, 4.74, 16.836], [2.747, 9.122, 15.801], [1.375, 9.522, 13.008], [0.281, 10.492, 15.44], [10.409, 4.452, 16.781]]}, "structure_after_r2SCAN": {"cell_angstrom": [10.5, 10.5, 28.0], "elements": "O O O O O O O O O Si O O Si Si O Si Si Si O O O O O O O Si O O O O O Si O O O O O O O O O O Si Si Si O Si O O O Si O O O Si Si O O Si Si Si O Si O Si Si O O Si O Si Si O Hf O O Hf Hf Hf O O Hf Hf O O O O Hf O O O O Hf Hf Hf Hf Hf O O O O Hf Hf O O O Hf O Hf O O O Hf Hf O O Hf O O Hf O Hf O O O Hf Hf O O O O O O Hf O O O O O O O O O O O O Be Be O Be Be O Tb O O Be O Be O O Tb", "tags": "01101110110101000101001000100111001000011100110111111101000100000100111121112212122111121122111111222112222212221121222222121221111122122212111111111111111111111", "positions_angstrom": [[2.528, 2.356, 7.774], [2.3, 8.335, 10.887], [9.272, 0.517, 10.343], [9.384, 2.866, 5.501], [4.522, 2.088, 13.324], [0.783, 5.178, 11.671], [1.743, 3.624, 17.043], [5.701, 1.542, 8.159], [4.574, 2.086, 10.573], [2.364, 8.749, 9.33], [9.777, 0.232, 5.771], [9.2, 4.954, 12.735], [1.121, 2.605, 8.548], [0.111, 5.796, 13.052], [4.651, 5.591, 5.231], [5.046, 5.304, 8.386], [5.757, 1.38, 6.546], [10.415, 0.283, 9.207], [10.267, 6.33, 7.587], [8.362, 1.671, 12.614], [6.161, 8.542, 7.889], [0.676, 4.146, 8.391], [1.588, 1.047, 17.244], [8.3, 8.687, 6.219], [2.06, 7.514, 8.372], [2.782, 2.344, 6.155], [2.979, 0.41, 11.871], [6.246, 7.569, 5.446], [6.214, 5.723, 7.354], [6.522, 0.161, 14.713], [1.272, 9.884, 9.111], [9.786, 4.594, 11.215], [2.756, 3.814, 5.468], [6.211, 10.37, 6.072], [7.195, 2.163, 10.229], [10.495, 1.789, 7.707], [9.468, 9.701, 8.225], [2.093, 6.323, 6.062], [4.251, 1.66, 5.933], [3.902, 9.179, 9.024], [0.936, 1.642, 9.804], [5.934, 8.456, 10.554], [6.706, 8.83, 6.392], [8.045, 3.649, 6.088], [2.715, 9.231, 12.155], [5.596, 0.13, 11.9], [3.29, 5.213, 6.05], [6.086, 4.306, 14.949], [0.747, 1.695, 13.284], [4.76, 6.646, 9.23], [4.45, 1.262, 11.956], [5.571, 4.028, 9.218], [6.719, 8.504, 13.025], [9.557, 3.079, 10.808], [1.117, 7.121, 7.101], [8.56, 1.814, 11.049], [1.428, 1.684, 5.507], [7.371, 4.934, 5.259], [9.78, 4.975, 8.353], [2.268, 6.389, 15.165], [6.162, 5.963, 5.748], [6.855, 2.518, 6.111], [9.676, 9.382, 6.655], [8.59, 4.231, 7.528], [10.389, 1.69, 6.075], [5.213, 8.207, 9.14], [3.717, 4.89, 7.58], [0.492, 8.458, 6.409], [5.601, 9.023, 12.018], [9.31, 5.372, 9.857], [5.772, 2.443, 9.526], [7.341, 9.346, 14.256], [3.476, 9.365, 22.635], [3.471, 4.53, 17.351], [6.922, 3.132, 18.352], [2.135, 7.966, 14.83], [1.727, 2.964, 22.204], [1.728, 8.213, 22.202], [9.418, 1.516, 14.342], [6.979, 6.924, 22.571], [3.729, 0.376, 18.918], [3.476, 5.549, 21.104], [5.228, 8.212, 22.203], [7.735, 2.535, 15.206], [3.638, 5.612, 14.921], [6.866, 0.54, 18.995], [7.098, 5.812, 18.957], [-0.019, 0.3, 21.104], [8.864, 9.803, 13.886], [3.123, 10.548, 15.072], [-0.025, 4.115, 22.628], [5.226, 9.68, 20.815], [1.41, 2.333, 18.63], [5.091, 1.845, 18.532], [5.294, 7.242, 18.46], [1.802, 7.358, 18.543], [8.529, 1.792, 18.522], [10.091, 8.15, 16.319], [-0.022, 6.926, 22.571], [3.479, 1.675, 22.577], [1.728, 4.429, 20.813], [6.739, 9.845, 16.966], [5.7, 2.154, 15.019], [8.73, 9.684, 20.811], [1.73, 1.702, 20.623], [8.731, 6.954, 20.617], [8.727, 2.962, 22.197], [-0.022, 9.367, 22.629], [0.2, 10.021, 17.331], [6.975, 4.113, 22.624], [5.224, 1.701, 20.617], [6.979, 1.674, 22.568], [8.915, 7.264, 18.57], [0.017, 8.754, 14.459], [5.227, 6.952, 20.619], [8.704, 0.33, 17.1], [5.226, 2.963, 22.198], [8.727, 4.432, 20.81], [8.733, 1.704, 20.615], [-0.023, 5.548, 21.102], [1.73, 6.951, 20.619], [6.978, 0.297, 21.102], [10.416, 0.702, 19.044], [3.478, 4.116, 22.63], [10.039, 3.146, 18.344], [6.976, 5.549, 21.102], [3.478, 0.298, 21.108], [-0.005, 8.501, 18.828], [5.701, 1.091, 16.798], [4.938, 8.927, 17.296], [3.389, 5.783, 18.97], [3.527, 8.221, 19.099], [1.73, 9.677, 20.811], [8.729, 8.216, 22.199], [7.189, 8.295, 18.348], [3.477, 6.924, 22.574], [-0.022, 1.674, 22.574], [5.225, 4.43, 20.808], [1.961, 6.178, 16.778], [6.978, 9.365, 22.628], [3.504, 3.106, 18.809], [4.173, 2.978, 16.177], [-0.04, 5.907, 18.769], [2.176, 9.041, 17.225], [4.126, 8.619, 12.627], [7.344, 8.473, 15.608], [7.479, 4.049, 15.524], [1.486, 0.641, 12.608], [0.998, 5.54, 14.446], [7.279, 4.612, 17.971], [5.114, 5.379, 15.414], [10.355, 2.906, 15.368], [2.074, 1.893, 15.261], [10.247, 7.331, 13.102], [5.126, 5.844, 16.958], [3.617, 9.479, 18.132], [8.143, 4.871, 16.688], [2.728, 9.269, 15.695], [1.33, 9.596, 12.908], [0.269, 10.603, 15.33], [10.357, 4.64, 16.64]]}, "notes_on_the_results": {"known_limit": "Where our DFT code holds a lanthanide's 4f shell in the core, it uses pslibrary's PAW files with an added f projector. That projector was set by agreement with VASP, so a repeat in VASP isn't wholly independent. "}, "run_times": ["melt and quench of 2 cells with the learned potential PET-MAD, 64 runs (161 atoms): 2,638 to 6,477 s each on 4 vCPUs (AMD EPYC, Intel Xeon).", "r²SCAN relaxation in our DFT code, 128 runs (161 atoms): 132 to 972 s each on 16 vCPUs (AMD EPYC, Intel Xeon).", "HSE06 single point in our DFT code, 4 runs (161 atoms): 801 to 875 s each on 16 vCPUs (AMD EPYC, Intel Xeon)."]}